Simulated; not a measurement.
{"formula": "Ba4Bi2O", "space_group": "I4mm", "property": "point defect", "of": {"defect": "O vacancy"}, "method": {"name": "DD-RSH-CAM supercell at one k-point, with the atoms held where r²SCAN+rVV10 left them after a search in PBEsol, and corrected for its size", "program": "VASP 6.6.1, with our DFT code for the band gap and the permittivities, our DFT code for the step to the valence-band top, and pydefect 0.10.1 for the correction", "known_error": "Seven anion vacancies' levels were 0.2 eV from measured ones on average. Any check of this hybrid's levels against measurement, here or in the notes, used r²SCAN's step from the supercell's highest filled level to the valence-band top. None was repeated with the hybrid's own step, which is used here. That step is calculated in our DFT code, and is taken to be the same in VASP."}, "notes": ["Charges from +2 to 0 were calculated, in a supercell of 56 atoms whose images lie 10.5 Å apart. There, at one mean-value k-point, away from Γ, VASP relaxed five defect structures with PBEsol, and then, with r²SCAN+rVV10, the best at each charge that the defect held. A relaxation stops, often at its first step in the second functional, once it is predicted to gain under 4 meV more in the first or 8 meV in the second, and that gain is counted. One that runs out of steps may have up to 50 meV left. The size correction (after Kumagai and Oba) uses a static permittivity of 19 to 24 by axis.", "In our tests on nine oxides of Zn, Cd or main-group metals, DD-RSH-CAM's gap was always wider than the measured one, by 0.7 eV on average. So this gap may be too wide, and levels may lie nearer one edge or both than is given.", "The remaining notes are on the crystal's structure and ground state.", "The ground state's two gaps alone don't show whether spin–orbit coupling has inverted the bands.", "Without spin–orbit coupling, the gap in r²SCAN+rVV10 of a compound of Pb, Bi or Po can be far wider than the real one, as it is in PbTe and Bi₂Te₃.", "With spin–orbit coupling a gap in r²SCAN+rVV10 is usually too narrow, unless the bands are inverted, so it needn't be nearer the real one than the gap without."], "caution": "Some of these results are doubtful; see the notes after them.", "values": {"host_band_gap_eV": 1.12, "stable_charges": [2, 1, 0], "further_charges_may_be_stable": true, "transition_levels": [{"charges": "+2/+1", "above_valence_band_eV": 0.16, "below_conduction_band_eV": 0.96}, {"charges": "+1/0", "above_valence_band_eV": null, "below_conduction_band_eV": null}]}, "structure": {"cell": {"a": 5.26, "c": 18.766}, "sites": [["Ba", "2a", 0, 0, 0], ["Ba", "2a", 0, 0, 0.3436], ["Ba", "4b", 0, 0.5, 0.1632], ["Bi", "2a", 0, 0, 0.5276], ["Bi", "2a", 0, 0, 0.8023], ["O", "2a", 0, 0, 0.144]], "relaxed_in": "r²SCAN+rVV10", "starting_structure": "a calculated one from the Materials Project"}, "ground_state": {"method": "r²SCAN+rVV10", "program": "our DFT code", "energy_above_hull_meV_per_atom": 0, "magnetic_order": "none"}, "notes_on_the_results": {"notes": ["VASP then ran DD-RSH-CAM on three of the defect's structures and on the perfect cell, with the atoms held. Those are the states that were stable in r²SCAN or might become so, and the hybrid hasn't tested any other charge. The valence-band top is the perfect cell's highest level, moved by DD-RSH-CAM's own step from its k-point to the true top, and the gap of 1.1 eV is DD-RSH-CAM's by our DFT code. These values leave out spin–orbit coupling, which narrows the ground state's gap by 0.52 eV. The step from the perfect cell's highest filled level to the valence-band top is 0.42 eV, by two DD-RSH-CAM runs in our DFT code on r²SCAN+rVV10's structures: the perfect supercell at its one k-point, and the crystal's own cell on a k-mesh. Having only one k-point shifts that level, usually downwards through the exact exchange, and counting the step from it cancels that error. DD-RSH-CAM's share of exact exchange falls from 100% at short range to 11% at long range, which is the inverse of the crystal's electronic permittivity, and is half way between at 0.4 Å.", "As the Fermi level rises through the gap, the defect's charge goes from +2 to +1, then 0. (+2/+1) lies 0.16 eV above the valence-band top and 0.96 eV below the conduction-band bottom. (+1/0) isn't settled: at a charge of 0, a further electron may well be held like the one before it, but this method can't show by how much. It isn't known whether the defect can turn negative.", "Counting from the valence-band top, the study from r²SCAN+rVV10's energies, in HSE06's gap of 1.1 eV, has (+2/+1) at 0.04 eV; (+1/0) not settled. That puts (+2/+1) 1.03 eV below HSE06's conduction-band bottom.", "At a charge of +2, its 5 nearest Ba (at first 2.65 to 2.70 Å away) move by 0.2 to 0.4 Å outwards. At a charge of +1, with one unpaired electron and 81% of the atoms' spin on six Ba, its 5 nearest Ba (at first 2.65 to 2.70 Å away) move about 0.15 Å outwards.", "That near the valence-band top, and at so high a charge, (+2/+1) may not lie in the gap at all, given the error of the correction for the cell's size.", "These further numbers aren't settled. By DD-RSH-CAM's own states, at +2, +1 and 0, (+1/0) lies 0.12 eV inside the conduction band."]}, "run_times": {"this_property": ["Our DFT code, r²SCAN DFPT permittivity and Born charges with their ground state (7 atoms, 100 k-points, 600-point k-mesh for the density and further k-points of its own for the field's response): 94 s on 4 vCPUs (AMD EPYC 9R45).", "Our DFT code, RPA@r²SCAN dielectric matrix at one q-point with its ground state (7 atoms, 9 k-points, 1,083 empty bands, 150 eV screening cutoff): 38 s on 16 vCPUs (AMD EPYC).", "Our DFT code, DD-RSH-CAM single point (7 atoms, 75 k-points): 40 s on 16 vCPUs (AMD EPYC).", "Our DFT code, DD-RSH-CAM's screened stand-in single point with band energies (7 atoms, 75 k-points, bands at 1 k-point): 74 s on 16 vCPUs (AMD EPYC).", "Our DFT code, r²SCAN single point, 2 runs (7 atoms): 6 s (36 k-points) and 18 s (147 k-points) on 4 vCPUs (Intel Xeon).", "Our DFT code, r²SCAN single point with band energies, 2 runs (7 atoms, 100 k-points): 8 s (bands at 3 k-points) and 15 s (bands at 59 k-points) on 4 vCPUs.", "Our DFT code, HSE06 single point with band energies (7 atoms, 75 k-points, bands at 1 k-point): 65 s on 16 vCPUs (AMD EPYC).", "Our DFT code, r²SCAN single point with band energies (7 atoms, 64 k-points, bands at 4 k-points): 9 s on 4 vCPUs (AMD EPYC).", "Our DFT code, r²SCAN DFPT Γ-point phonons, permittivity and Born charges with their ground state (7 atoms, 100 k-points, 600-point k-mesh for the density and further k-points of its own for the field's response): 52 s on 16 vCPUs (AMD EPYC).", "pydefect, finite-size charge corrections, 7 runs: 2 to 3 s each on 4 vCPUs, summing to 17 s.", "Our DFT code, DD-RSH-CAM single point of the perfect supercell for the step to the valence-band top (56 atoms, 1 k-point): 2.1 min on 16 vCPUs (Intel Xeon).", "Our DFT code, DD-RSH-CAM single point with band edges for the step to the valence-band top (7 atoms, 75 k-points): 90 s on 16 vCPUs (Intel Xeon).", "Its runs, timed or not, include those on the perfect crystal, and the semilocal search for the defect's structures."]}}